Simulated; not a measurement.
{"formula": "C10H13Cl3S2Se", "space_group": "P-1", "property": "relaxed structure and formation energy", "method": {"name": "r²SCAN+rVV10", "program": "dft", "known_error": "On molecular and organic crystals with hydrogen in our tests, none with a Hubbard U, it put 14 formation energies 0.1 eV per atom below their measured enthalpies, and made volumes 5% too small, on average. Its competing phases and elements may have used any of our builds. Put on one zero, their energies agreed within 0.13 meV per atom in nine of ten, but about one magnetic run in fifty ended in another state."}, "notes": ["A learned potential took the relaxation's first steps, and DFT finished it. No distortion of lower symmetry was looked for, except any that an order of spins or orbitals brings, so the crystal may be unstable against one.", "The hull is built from a list of measured and predicted phases of these elements, in the same method. Most of those were relaxed by a learned potential and then loosely by DFT, which in a few left the potential's cell as it was.", "The formation energy leaves out zero-point energy, which matters with so much hydrogen.", "The cohesive energy is relative to free atoms, and not to free molecules.", "An organic compound can lie far above the hull and still keep, since its bonds change only over high barriers.", "The groups are judged by their atoms' distances, and leave out bonds to metals.", "A label such as C1 counts that element's sites, in the structure's order.", "Our list of phases has no other structure of this formula, so none was compared.", "In a crystal of molecules, the gap in r²SCAN+rVV10 was typically 35 to 45% narrower than by G₀W₀ in our tests."], "values": {"formation_energy_eV_per_atom": -0.139, "energy_above_hull_meV_per_atom": 103, "cohesive_energy_eV_per_atom": 4.29, "band_gap_eV": 2.6, "gap_is_direct": true, "least_direct_gap_eV": 2.6, "density_g_per_cm3": 1.8, "volume_Å3_per_atom": 12.19, "magnetic_order": "none", "covalent_groups_of_non_metals_per_formula_unit": {"C10H13S2": 1, "SeCl2": 1}, "dimensions_of_bonding": 0, "is_polar": false, "nearest_neighbours_Å": {"C–H": 1.08, "C–C": 1.39, "C–S": 1.8, "Se–Cl": 2.29, "H–Cl": 2.54}, "neighbours": {"C1 and C5": "3 C at 1.39 to 1.50 Å", "C2, C4, C6 and C8": "1 H at 1.08 Å and 2 C at 1.39 Å (C–C–C 119 to 121°)", "C3": "2 H at 1.09 Å (109° apart), 1 C at 1.50 Å and 1 S at 1.81 Å (C–C–S 106°)", "C7 and C9": "3 H at 1.09 Å and 1 S at 1.80 Å", "C10": "1 H at 1.09 Å, 1 C at 1.50 Å and 2 S at 1.80 and 1.85 Å", "H1, H2, H3, H4, H5, H6, H7, H8, H9, H10, H11, H12 and H13": "1 C at 1.08 to 1.09 Å", "Se": "4 Cl (2 at 2.29 to 2.30 and 2 at 2.66 to 2.68 Å, the nearest two 95° apart)", "S1": "3 C (1 at 1.80, 1 at 1.81 and 1 at 1.85 Å)", "S2": "2 C at 1.80 Å (100° apart)", "Cl1 and Cl3": "1 Se at 2.29 to 2.30 Å", "Cl2": "1 H at 2.54 Å (bonded to another atom) and 2 Se at 2.66 and 2.68 Å (Se–Cl–Se 96°)"}, "lowest_mixture_of_other_formulas": [{"formula": "CH4", "space_group": "I-43m", "share_of_atoms": 0.431, "formation_energy_eV_per_atom": -0.258, "structure_is_from": "the Materials Project"}, {"formula": "C", "share_of_atoms": 0.259}, {"formula": "HCl", "space_group": "Cmc2_1", "share_of_atoms": 0.207, "formation_energy_eV_per_atom": -0.632, "structure_is_from": "the Materials Project"}, {"formula": "S", "share_of_atoms": 0.069}, {"formula": "Se", "share_of_atoms": 0.035}], "energy_above_that_mixture_meV_per_atom": 103}, "structure": {"cell": {"a": 7.552, "b": 9.14, "c": 10.848, "alpha": 95.3, "beta": 96.45, "gamma": 106.57}, "sites": [["C", "2i", 0.009, 0.1147, 0.1655], ["C", "2i", 0.0915, 0.7327, 0.0276], ["C", "2i", 0.0827, 0.0394, 0.2682], ["C", "2i", 0.0831, 0.3285, 0.0447], ["C", "2i", 0.1313, 0.2519, 0.1421], ["C", "2i", 0.1655, 0.9466, 0.907], ["C", "2i", 0.1869, 0.2876, 0.458], ["C", "2i", 0.2148, 0.8691, 0.0035], ["C", "2i", 0.3013, 0.6325, 0.7463], ["C", "2i", 0.3169, 0.3046, 0.224], ["H", "2i", 0.0127, 0.9962, 0.6642], ["H", "2i", 0.0609, 0.3043, 0.4102], ["H", "2i", 0.128, 0.9417, 0.2341], ["H", "2i", 0.1317, 0.6745, 0.1037], ["H", "2i", 0.1567, 0.2204, 0.535], ["H", "2i", 0.1811, 0.4336, 0.0259], ["H", "2i", 0.1809, 0.6437, 0.7886], ["H", "2i", 0.2613, 0.0527, 0.8881], ["H", "2i", 0.2912, 0.3979, 0.4921], ["H", "2i", 0.2902, 0.5108, 0.7265], ["H", "2i", 0.3064, 0.6882, 0.6613], ["H", "2i", 0.3505, 0.9155, 0.0608], ["H", "2i", 0.3563, 0.4246, 0.2671], ["Se", "2i", 0.4037, 0.8126, 0.3761], ["S", "2i", 0.2892, 0.1834, 0.3528], ["S", "2i", 0.4964, 0.2716, 0.1393], ["Cl", "2i", 0.1226, 0.6214, 0.3446], ["Cl", "2i", 0.2839, 0.954, 0.5629], ["Cl", "2i", 0.4748, 0.2923, 0.7822]], "relaxed_in": "r²SCAN+rVV10", "before_relaxation": {"source": "a measured one from the Crystallography Open Database", "space_group": "P-1", "cell": {"a": 7.607, "b": 9.262, "c": 10.897, "alpha": 93.37, "beta": 96.21, "gamma": 107.65}, "sites": [["C", "2i", 0.0122, 0.1155, 0.1639], ["C", "2i", 0.084, 0.7307, 0.0292], ["C", "2i", 0.0855, 0.0414, 0.2681], ["C", "2i", 0.0899, 0.3297, 0.0408], ["C", "2i", 0.1349, 0.2519, 0.1391], ["C", "2i", 0.1595, 0.9442, 0.9064], ["C", "2i", 0.1924, 0.2837, 0.453], ["C", "2i", 0.2071, 0.867, 0.0035], ["C", "2i", 0.2981, 0.6319, 0.752], ["C", "2i", 0.3206, 0.303, 0.2202], ["H", "2i", 0.0088, 0.9921, 0.6749], ["H", "2i", 0.0815, 0.2999, 0.4091], ["H", "2i", 0.1165, 0.9515, 0.2351], ["H", "2i", 0.1191, 0.6783, 0.0953], ["H", "2i", 0.1576, 0.224, 0.5229], ["H", "2i", 0.1758, 0.4214, 0.0222], ["H", "2i", 0.185, 0.6301, 0.7882], ["H", "2i", 0.2443, 0.037, 0.8887], ["H", "2i", 0.284, 0.3823, 0.4839], ["H", "2i", 0.2954, 0.5274, 0.7287], ["H", "2i", 0.3044, 0.6879, 0.6783], ["H", "2i", 0.325, 0.9077, 0.0529], ["H", "2i", 0.3522, 0.4124, 0.2524], ["Se", "2i", 0.4014, 0.8134, 0.3801], ["S", "2i", 0.2913, 0.1824, 0.3485], ["S", "2i", 0.4998, 0.2754, 0.1353], ["Cl", "2i", 0.1259, 0.6253, 0.3523], ["Cl", "2i", 0.2793, 0.9531, 0.5627], ["Cl", "2i", 0.4789, 0.2879, 0.7723]]}}, "measured": ["Measured at 100 K: a = 7.607 Å, b = 9.262 Å, c = 10.897 Å, α = 93.37°, β = 96.21° and γ = 107.65° (Jolleys et al., Dalton transactions, 2013; COD 7022442). The relaxed volume is 2.3% smaller. In the measured cell, the relaxed fractional coordinates put every atom but H within 0.13 Å of its measured place, and every H within 0.20 Å. A measured place of H is often rough, above all where it was found with X-rays, which hardly see H and put it too near the atom that it is bonded to."], "notes_on_the_results": {"notes": ["Through its 4 Cl, Se shares an edge with 1 Se. That count leaves out C and S.", "The strongest bonds, judged by their lengths, form separate C₁₀H₁₃S₂ and Se₂Cl₆ groups, and the shortest contact between those is H–H at 2.43 Å. That joins two of one kind of part, and not parts of different kinds. Between atoms other than H it is S–Cl at 3.23 Å.", "The formation energy is relative to graphite, H₂ molecules, trigonal Se, orthorhombic S₈ and Cl₂ molecules.", "No moments survive from a start with parallel spins.", "The band gap is direct, at the zone-boundary point k = (0.5, 0, −0.5). Here k is in the reciprocal axes of the conventional cell."]}, "run_times": {"relaxation_and_ground_state": ["The learned potential PET-MAD, first guess at the structure, which DFT may not use (58 atoms): 27 s on 4 vCPUs (AMD EPYC).", "r²SCAN+rVV10 single point (58 atoms, 18 k-points, spin-polarised): 22 s on 16 vCPUs (Intel Xeon).", "r²SCAN+rVV10 relaxation, 2 runs (58 atoms): 36 s (60 k-points, 2 steps) and 42 s (18 k-points, 14 steps) on 16 vCPUs.", "r²SCAN+rVV10 single point with band energies, 3 runs (58 atoms, 18 k-points): from 11 s (bands at 15 k-points) to 47 s (bands at 66 k-points) on 16 vCPUs, summing to 74 s.", "Together these used 48 vCPU-minutes."]}}